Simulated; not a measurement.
{"material": "amorphous Al₀.₈Sc₀.₂O₁.₅ on InP", "family": "amorphous insulators on silicon, germanium and other cubic channels", "design": {"channel": "InP", "host": "Al", "guest": "Sc", "share": 0.2, "nitrogen": 0}, "what": "one periodic stack of amorphous Al₀.₈Sc₀.₂O₁.₅ and InP(001), with two interfaces", "formula": "Al53In48Sc13O111P40", "method": "A stack is periodic, with two abrupt interfaces on InP(001), and has no native oxide, interlayer, hydrogen or fixed charge. Both of the channel's faces end in In. The insulator has just enough extra anions to take the electrons of the faces' cut bonds. The insulator was melted and quenched between the faces by the learned potential PET-MAD, with every mass set to 25 u, under restraints that keep the channel whole, its back bonds free of anions, the anions apart and the film unpolarised. Then r²SCAN relaxed it for up to about eight steps at one k-point, with the channel's inner planes held, and lined up the two sides by the potentials at their atoms. The insulator's edges are medians over 6 cells of the glass alone, which PET-MAD quenched and r²SCAN relaxed. They are from PBE0 with 1/ε∞ of exact exchange, in one snapshot of PET-MAD's zero-point and 300 K vibrations. The channel's edges are HSE06's at r²SCAN's lattice, with the valence edge raised as spin–orbit coupling raises r²SCAN's. The code is our DFT code, but for the channel's lattice and spin–orbit shift and the glass's ε∞, which are VASP's.", "check_against_measurements": {"summary": "This method failed its check, against internal photoemission from one group on 12 channels and photoemission from seven groups on silicon. Between channels, a change in the insulator's conduction edge over the channel's valence edge was 0.68 eV off (root mean square), where 0.5 was allowed and predicting no change gives 0.70. A change of insulator was 0.69 eV off for electrons, against 0.64, and 0.87 for holes, against 0.92. Without silica, both were about twice as far off as predicting no change. Against internal photoemission, the conduction edges of insulators other than silica lay 0.5 eV too low on silicon, on average, and 0.5 eV too high on germanium. Barriers for holes were 0.7 eV too high on average, and Al₂O₃'s and HfO₂'s on silicon 0.9 to 2.3 eV too high. Nine of the alloy channels weren't compared, SiGe among them. The channel's gap, which the barrier for electrons subtracts, is unchecked, as are the density, the permittivity and the bonds.", "properties": {}}, "caveats": ["The potential feels no long-range field, and it sets where the ions near the interface end up, and so the interface's dipole. Melting eight pairs again in r²SCAN moved their mean barriers by up to 0.7 eV, and the standard errors leave that out.", "A stack has a gap if r²SCAN gives it over 0.3 eV at its one k-point. The others are averaged in, and the mean is unsound if they are the majority.", "By our own rule, a cell is partly crystallised if its cations' strongest Bragg peak is over half a perfect crystal's. Glassy ones have 0.15 to 0.4 of it, and some lie between.", "The hybrid's gaps of these glasses can miss those of real films by about 2 eV either way. Silica's is 9.9 eV against a measured 8.9 (Afanas'ev and Stesmans, 2000)."], "against_photoemission": "This very pair wasn't compared. In the check's Al₂O₃ on InP, the insulator's conduction edge over the channel's valence edge is within 0.1 eV of one group's measured value, and the barrier for holes is 1.08 eV above what follows from that group's gap of the insulator. This design may miss by another amount.", "this_stack": {"electron_barrier_ev": 3.152, "hole_barrier_ev": 2.5, "r2scan_gap_at_one_k_point_ev": 1.459}, "mean_of_all_stacks": {"electron_barrier_ev": 2.96, "hole_barrier_ev": 2.693, "percent_with_a_gap": 100.0}, "partly_crystallised": false, "strongest_bragg_peak_of_the_cations": 0.146, "mean_atom_of_the_channel_faces": {"bonds_to_insulator_anions": 2.438, "bonds_to_insulator_cations": 0.5, "bonds_along_the_face": 0.0, "share_with_under_four_bonds": 0.062}, "largest_force_left_ev_angstrom": 0.073, "quench_ps": 13.8, "structure_from_learned_potential": {"lattice_angstrom": [[11.81, 0.0, 0.0], [0.0, 11.81, 0.0], [0.0, 0.0, 32.244]], "sites_fractional": [["In", 0.9789, 0.9957, 0.4656], ["In", 0.3031, 0.2821, 0.4564], ["In", 0.0561, 0.466, 0.4839], ["In", 0.2531, 0.7688, 0.4509], ["In", 0.5209, 0.028, 0.4572], ["In", 0.7619, 0.2552, 0.4552], ["In", 0.5407, 0.5273, 0.4726], ["In", 0.7442, 0.7641, 0.4525], ["P", 0.139, 0.3812, 0.4175], ["P", 0.3867, 0.1332, 0.4106], ["P", 0.1159, 0.8912, 0.4137], ["P", 0.3866, 0.6307, 0.4162], ["P", 0.636, 0.3952, 0.416], ["P", 0.8874, 0.1296, 0.4085], ["P", 0.6209, 0.8857, 0.4065], ["P", 0.8879, 0.6248, 0.4194], ["In", 0.01, 0.2597, 0.3667], ["In", 0.2531, 0.0058, 0.3665], ["In", 0.9946, 0.7469, 0.3682], ["In", 0.2568, 0.5104, 0.3681], ["In", 0.5146, 0.2644, 0.3669], ["In", 0.7555, 0.0061, 0.3648], ["In", 0.5009, 0.7521, 0.3652], ["In", 0.7635, 0.5143, 0.3688], ["P", 0.125, 0.125, 0.3205], ["P", 0.375, 0.375, 0.3205], ["P", 0.125, 0.625, 0.3205], ["P", 0.375, 0.875, 0.3205], ["P", 0.625, 0.125, 0.3205], ["P", 0.875, 0.375, 0.3205], ["P", 0.625, 0.625, 0.3205], ["P", 0.875, 0.875, 0.3205], ["In", 0.0, 0.0, 0.2747], ["In", 0.25, 0.25, 0.2747], ["In", 0.0, 0.5, 0.2747], ["In", 0.25, 0.75, 0.2747], ["In", 0.5, 0.0, 0.2747], ["In", 0.75, 0.25, 0.2747], ["In", 0.5, 0.5, 0.2747], ["In", 0.75, 0.75, 0.2747], ["P", 0.125, 0.375, 0.2289], ["P", 0.375, 0.125, 0.2289], ["P", 0.125, 0.875, 0.2289], ["P", 0.375, 0.625, 0.2289], ["P", 0.625, 0.375, 0.2289], ["P", 0.875, 0.125, 0.2289], ["P", 0.625, 0.875, 0.2289], ["P", 0.875, 0.625, 0.2289], ["In", 0.0, 0.25, 0.1831], ["In", 0.25, 0.0, 0.1831], ["In", 0.0, 0.75, 0.1831], ["In", 0.25, 0.5, 0.1831], ["In", 0.5, 0.25, 0.1831], ["In", 0.75, 0.0, 0.1831], ["In", 0.5, 0.75, 0.1831], ["In", 0.75, 0.5, 0.1831], ["P", 0.125, 0.125, 0.1373], ["P", 0.375, 0.375, 0.1373], ["P", 0.125, 0.625, 0.1373], ["P", 0.375, 0.875, 0.1373], ["P", 0.625, 0.125, 0.1373], ["P", 0.875, 0.375, 0.1373], ["P", 0.625, 0.625, 0.1373], ["P", 0.875, 0.875, 0.1373], ["In", 0.0041, 0.9957, 0.0922], ["In", 0.257, 0.2452, 0.093], ["In", 0.0057, 0.4971, 0.0943], ["In", 0.2594, 0.7463, 0.0907], ["In", 0.5029, 0.9939, 0.0913], ["In", 0.7543, 0.246, 0.0936], ["In", 0.5052, 0.4982, 0.0911], ["In", 0.7535, 0.7488, 0.0908], ["P", 0.1379, 0.3788, 0.0509], ["P", 0.3831, 0.1259, 0.0444], ["P", 0.1416, 0.8826, 0.0461], ["P", 0.3917, 0.6278, 0.0404], ["P", 0.6456, 0.3806, 0.0479], ["P", 0.8796, 0.1233, 0.0477], ["P", 0.6325, 0.8783, 0.0452], ["P", 0.8966, 0.6304, 0.0493], ["In", 0.0027, 0.2582, 0.0097], ["In", 0.2351, 0.0299, 0.9998], ["In", 0.0181, 0.7567, 0.0025], ["In", 0.2491, 0.5105, 0.0028], ["In", 0.5314, 0.2417, 0.0075], ["In", 0.7604, 0.009, 0.9976], ["In", 0.5521, 0.7268, 0.9973], ["In", 0.7957, 0.4887, 0.0048], ["O", 0.7471, 0.7755, 0.5751], ["O", 0.0857, 0.7968, 0.9408], ["O", 0.8743, 0.2764, 0.8554], ["O", 0.8067, 0.3281, 0.5166], ["Al", 0.7124, 0.9988, 0.6039], ["O", 0.0331, 0.3068, 0.5184], ["O", 0.6805, 0.6095, 0.9827], ["O", 0.1432, 0.5296, 0.7095], ["O", 0.2267, 0.0227, 0.567], ["Sc", 0.6196, 0.6844, 0.5543], ["O", 0.5504, 0.5896, 0.6048], ["O", 0.8916, 0.8726, 0.8961], ["O", 0.1435, 0.856, 0.6], ["Al", 0.2442, 0.2027, 0.7243], ["O", 0.404, 0.7272, 0.8419], ["Al", 0.5495, 0.4438, 0.5892], ["Al", 0.7351, 0.6423, 0.7095], ["O", 0.7135, 0.1448, 0.8228], ["Al", 0.671, 0.1423, 0.9239], ["Sc", 0.1224, 0.807, 0.8079], ["Al", 0.4792, 0.5806, 0.7222], ["Sc", 0.3842, 0.0508, 0.8904], ["O", 0.1064, 0.1613, 0.7296], ["Al", 0.0674, 0.8637, 0.7065], ["Al", 0.0681, 0.5703, 0.8357], ["Al", 0.7423, 0.0204, 0.5013], ["Al", 0.1649, 0.8985, 0.5472], ["Al", 0.873, 0.7396, 0.8672], ["O", 0.0756, 0.5623, 0.8936], ["Al", 0.4619, 0.0709, 0.6196], ["Al", 0.473, 0.7932, 0.744], ["Al", 0.1369, 0.2279, 0.6411], ["Al", 0.3468, 0.329, 0.925], ["O", 0.4348, 0.8805, 0.8944], ["O", 0.5481, 0.8207, 0.7899], ["O", 0.5699, 0.7426, 0.9311], ["Sc", 0.3815, 0.601, 0.6255], ["Al", 0.5809, 0.8978, 0.9124], ["Sc", 0.2372, 0.6742, 0.7169], ["Al", 0.357, 0.7236, 0.5412], ["Sc", 0.6633, 0.2648, 0.6506], ["Al", 0.3312, 0.772, 0.8865], ["O", 0.3535, 0.4729, 0.813], ["O", 0.9533, 0.5282, 0.8069], ["Al", 0.3284, 0.113, 0.5456], ["Al", 0.1434, 0.1616, 0.9228], ["Al", 0.1907, 0.9821, 0.6263], ["O", 0.124, 0.1594, 0.9775], ["Sc", 0.7017, 0.7464, 0.7862], ["O", 0.4828, 0.7964, 0.5529], ["O", 0.2561, 0.811, 0.5147], ["O", 0.0041, 0.5925, 0.5192], ["O", 0.1938, 0.6425, 0.8154], ["O", 0.0598, 0.0391, 0.9052], ["O", 0.8331, 0.8987, 0.485], ["O", 0.4208, 0.0265, 0.5167], ["Al", 0.9118, 0.0217, 0.894], ["O", 0.6582, 0.1527, 0.9789], ["Al", 0.5659, 0.3804, 0.9123], ["Sc", 0.8282, 0.7945, 0.6345], ["Al", 0.4416, 0.3576, 0.8309], ["Al", 0.8761, 0.1644, 0.8161], ["O", 0.6154, 0.4829, 0.5362], ["Al", 0.674, 0.6308, 0.9273], ["O", 0.3901, 0.6536, 0.7602], ["O", 0.6163, 0.9272, 0.5008], ["Al", 0.8314, 0.9108, 0.7409], ["O", 0.5435, 0.0579, 0.9141], ["Al", 0.1651, 0.3069, 0.5428], ["Al", 0.73, 0.9965, 0.8295], ["O", 0.5945, 0.6775, 0.7299], ["O", 0.3921, 0.9896, 0.8283], ["O", 0.3999, 0.6548, 0.6853], ["O", 0.3351, 0.2587, 0.8216], ["O", 0.0046, 0.7256, 0.8422], ["O", 0.2576, 0.2144, 0.5152], ["O", 0.7564, 0.7031, 0.8386], ["Al", 0.7145, 0.2913, 0.8396], ["Al", 0.4856, 0.8676, 0.8357], ["Al", 0.9253, 0.324, 0.684], ["O", 0.2919, 0.1929, 0.9129], ["Sc", 0.3528, 0.9727, 0.6979], ["O", 0.9765, 0.9468, 0.7387], ["Al", 0.9135, 0.2289, 0.5348], ["O", 0.4352, 0.382, 0.8849], ["Al", 0.8031, 0.1439, 0.7188], ["Al", 0.2439, 0.3641, 0.8039], ["O", 0.2566, 0.9856, 0.937], ["Al", 0.8728, 0.4577, 0.7721], ["Sc", 0.3532, 0.322, 0.6223], ["O", 0.5103, 0.8957, 0.7062], ["Sc", 0.0659, 0.4337, 0.9348], ["O", 0.6954, 0.9064, 0.9478], ["O", 0.2931, 0.6715, 0.5842], ["O", 0.4046, 0.431, 0.5739], ["O", 0.5181, 0.3487, 0.6354], ["O", 0.8132, 0.6893, 0.9189], ["Al", 0.0256, 0.2958, 0.8489], ["O", 0.6417, 0.5006, 0.909], ["O", 0.34, 0.8705, 0.7534], ["Al", 0.1446, 0.6629, 0.9272], ["O", 0.6591, 0.1275, 0.4766], ["O", 0.7435, 0.13, 0.6281], ["Al", 0.9692, 0.6009, 0.5703], ["O", 0.6466, 0.6651, 0.4919], ["O", 0.9329, 0.3959, 0.9748], ["O", 0.6943, 0.3923, 0.5995], ["O", 0.9592, 0.3822, 0.7347], ["O", 0.1859, 0.9295, 0.6828], ["O", 0.3319, 0.0943, 0.7434], ["O", 0.7618, 0.5291, 0.7443], ["O", 0.84, 0.5255, 0.5774], ["Al", 0.1521, 0.5333, 0.6528], ["O", 0.8132, 0.3941, 0.6629], ["O", 0.3428, 0.9947, 0.6365], ["O", 0.2821, 0.4692, 0.6436], ["O", 0.6253, 0.9167, 0.8585], ["O", 0.0508, 0.5735, 0.6158], ["O", 0.5614, 0.0005, 0.5882], ["O", 0.7654, 0.0039, 0.5537], ["Al", 0.3408, 0.6205, 0.8104], ["O", 0.8859, 0.1272, 0.7635], ["O", 0.153, 0.9821, 0.7925], ["O", 0.7978, 0.7679, 0.7289], ["O", 0.289, 0.6764, 0.9229], ["O", 0.6554, 0.2699, 0.8945], ["O", 0.8818, 0.9581, 0.6137], ["O", 0.9016, 0.1779, 0.6788], ["O", 0.0364, 0.9237, 0.5228], ["Sc", 0.8847, 0.8791, 0.5521], ["O", 0.0723, 0.2827, 0.9025], ["O", 0.8782, 0.1178, 0.5003], ["O", 0.9309, 0.2079, 0.5869], ["O", 0.7685, 0.6264, 0.6567], ["Al", 0.9146, 0.1066, 0.6259], ["O", 0.9869, 0.7954, 0.6671], ["O", 0.8763, 0.0295, 0.8425], ["O", 0.9564, 0.7433, 0.5879], ["O", 0.4016, 0.1755, 0.5881], ["O", 0.8839, 0.8659, 0.9873], ["O", 0.4029, 0.6063, 0.5125], ["O", 0.0695, 0.3458, 0.6687], ["O", 0.2672, 0.2266, 0.6707], ["O", 0.1887, 0.6842, 0.6586], ["Sc", 0.647, 0.3745, 0.7542], ["Al", 0.6192, 0.9749, 0.6835], ["O", 0.1079, 0.5919, 0.9748], ["O", 0.6903, 0.8961, 0.6457], ["O", 0.5395, 0.0945, 0.6656], ["O", 0.6977, 0.2495, 0.7148], ["O", 0.4132, 0.3957, 0.4844], ["Al", 0.0769, 0.7402, 0.6258], ["O", 0.4763, 0.3313, 0.9558], ["O", 0.5824, 0.3473, 0.8166], ["Al", 0.0427, 0.0804, 0.7674], ["O", 0.7831, 0.353, 0.7932], ["Al", 0.1419, 0.9119, 0.9122], ["O", 0.1218, 0.4053, 0.8319], ["Al", 0.5206, 0.9362, 0.5414], ["Al", 0.7802, 0.4987, 0.6277], ["Al", 0.7493, 0.4286, 0.5488], ["O", 0.0803, 0.0915, 0.6343], ["Al", 0.8205, 0.8276, 0.9409], ["O", 0.516, 0.4447, 0.73], ["Al", 0.1049, 0.3926, 0.7222], ["O", 0.8112, 0.0887, 0.9247], ["O", 0.2068, 0.8474, 0.8693], ["Al", 0.3497, 0.4715, 0.5256], ["O", 0.1211, 0.7696, 0.7456], ["O", 0.0336, 0.1791, 0.815], ["Al", 0.3015, 0.9944, 0.7835], ["O", 0.7404, 0.0087, 0.7148], ["O", 0.7658, 0.9051, 0.7895], ["O", 0.2055, 0.4424, 0.5243], ["O", 0.2215, 0.3396, 0.7504], ["O", 0.1888, 0.2866, 0.5951], ["O", 0.2378, 0.4072, 0.9493]]}, "structure_after_r2scan": {"lattice_angstrom": [[11.81, 0.0, 0.0], [0.0, 11.81, 0.0], [0.0, 0.0, 32.244]], "sites_fractional": [["In", 0.9618, 0.9797, 0.4662], ["In", 0.282, 0.2659, 0.455], ["In", 0.0348, 0.4467, 0.4822], ["In", 0.2441, 0.7575, 0.4499], ["In", 0.5028, 0.014, 0.4548], ["In", 0.7475, 0.2397, 0.4539], ["In", 0.5204, 0.5117, 0.4701], ["In", 0.7264, 0.7496, 0.4515], ["P", 0.1267, 0.3745, 0.4159], ["P", 0.3759, 0.1264, 0.4085], ["P", 0.1089, 0.884, 0.414], ["P", 0.381, 0.6248, 0.4149], ["P", 0.6283, 0.3859, 0.4152], ["P", 0.8828, 0.1224, 0.4092], ["P", 0.6133, 0.8788, 0.4045], ["P", 0.8801, 0.6186, 0.4197], ["In", 0.003, 0.2525, 0.3665], ["In", 0.2452, 0.9976, 0.3662], ["In", 0.9888, 0.7411, 0.3687], ["In", 0.2507, 0.5039, 0.3682], ["In", 0.5084, 0.2581, 0.3672], ["In", 0.7511, 0.001, 0.3651], ["In", 0.4949, 0.7457, 0.3641], ["In", 0.7581, 0.5077, 0.3691], ["P", 0.125, 0.125, 0.3205], ["P", 0.375, 0.375, 0.3205], ["P", 0.125, 0.625, 0.3205], ["P", 0.375, 0.875, 0.3205], ["P", 0.625, 0.125, 0.3205], ["P", 0.875, 0.375, 0.3205], ["P", 0.625, 0.625, 0.3205], ["P", 0.875, 0.875, 0.3205], ["In", 0.0, 0.0, 0.2747], ["In", 0.25, 0.25, 0.2747], ["In", 0.0, 0.5, 0.2747], ["In", 0.25, 0.75, 0.2747], ["In", 0.5, 0.0, 0.2747], ["In", 0.75, 0.25, 0.2747], ["In", 0.5, 0.5, 0.2747], ["In", 0.75, 0.75, 0.2747], ["P", 0.125, 0.375, 0.2289], ["P", 0.375, 0.125, 0.2289], ["P", 0.125, 0.875, 0.2289], ["P", 0.375, 0.625, 0.2289], ["P", 0.625, 0.375, 0.2289], ["P", 0.875, 0.125, 0.2289], ["P", 0.625, 0.875, 0.2289], ["P", 0.875, 0.625, 0.2289], ["In", 0.0, 0.25, 0.1831], ["In", 0.25, 0.0, 0.1831], ["In", 0.0, 0.75, 0.1831], ["In", 0.25, 0.5, 0.1831], ["In", 0.5, 0.25, 0.1831], ["In", 0.75, 0.0, 0.1831], ["In", 0.5, 0.75, 0.1831], ["In", 0.75, 0.5, 0.1831], ["P", 0.125, 0.125, 0.1373], ["P", 0.375, 0.375, 0.1373], ["P", 0.125, 0.625, 0.1373], ["P", 0.375, 0.875, 0.1373], ["P", 0.625, 0.125, 0.1373], ["P", 0.875, 0.375, 0.1373], ["P", 0.625, 0.625, 0.1373], ["P", 0.875, 0.875, 0.1373], ["In", 0.0016, 0.9966, 0.0919], ["In", 0.2542, 0.2459, 0.0926], ["In", 0.0056, 0.4963, 0.0936], ["In", 0.257, 0.7458, 0.0901], ["In", 0.5011, 0.9936, 0.0911], ["In", 0.7528, 0.2452, 0.0933], ["In", 0.5012, 0.4992, 0.0903], ["In", 0.7509, 0.7493, 0.091], ["P", 0.1324, 0.3742, 0.0487], ["P", 0.3707, 0.1171, 0.0437], ["P", 0.1308, 0.8749, 0.0447], ["P", 0.3792, 0.6209, 0.0379], ["P", 0.6356, 0.3733, 0.0471], ["P", 0.8671, 0.1133, 0.0463], ["P", 0.6254, 0.8724, 0.0444], ["P", 0.8856, 0.6229, 0.0485], ["In", 0.9924, 0.2502, 0.0109], ["In", 0.2212, 0.0217, 0.9978], ["In", 0.0006, 0.7516, 0.002], ["In", 0.2355, 0.5051, 0.9967], ["In", 0.5177, 0.234, 0.0076], ["In", 0.7465, 0.9986, 0.9939], ["In", 0.5419, 0.7198, 0.9968], ["In", 0.7832, 0.4806, 0.004], ["O", 0.7206, 0.7533, 0.5733], ["O", 0.0587, 0.7783, 0.9391], ["O", 0.8433, 0.2542, 0.8538], ["O", 0.7845, 0.309, 0.5157], ["Al", 0.6831, 0.9743, 0.6023], ["O", 0.0105, 0.2846, 0.5157], ["O", 0.6631, 0.5962, 0.9813], ["O", 0.115, 0.5032, 0.7072], ["O", 0.2011, 0.9979, 0.5651], ["Sc", 0.5958, 0.659, 0.5524], ["O", 0.5231, 0.5637, 0.6031], ["O", 0.861, 0.8507, 0.8935], ["O", 0.1147, 0.8316, 0.599], ["Al", 0.2109, 0.1766, 0.7226], ["O", 0.372, 0.7036, 0.841], ["Al", 0.5214, 0.4181, 0.5875], ["Al", 0.7032, 0.6158, 0.7096], ["O", 0.6818, 0.1211, 0.8212], ["Al", 0.6428, 0.1215, 0.9228], ["Sc", 0.091, 0.7836, 0.8062], ["Al", 0.4478, 0.5559, 0.7232], ["Sc", 0.3567, 0.0285, 0.8901], ["O", 0.0744, 0.1321, 0.7277], ["Al", 0.0349, 0.8389, 0.7053], ["Al", 0.0347, 0.5467, 0.8336], ["Al", 0.7217, 0.0031, 0.5], ["Al", 0.1403, 0.8726, 0.5466], ["Al", 0.8418, 0.7165, 0.8656], ["O", 0.0448, 0.543, 0.8911], ["Al", 0.4323, 0.0435, 0.6181], ["Al", 0.4397, 0.7695, 0.7438], ["Al", 0.1059, 0.204, 0.6384], ["Al", 0.3216, 0.3058, 0.924], ["O", 0.407, 0.8574, 0.8933], ["O", 0.5151, 0.8001, 0.789], ["O", 0.5441, 0.7213, 0.9292], ["Sc", 0.3584, 0.5789, 0.6259], ["Al", 0.5544, 0.8753, 0.9113], ["Sc", 0.2059, 0.6494, 0.7166], ["Al", 0.335, 0.7009, 0.5407], ["Sc", 0.6324, 0.2375, 0.6492], ["Al", 0.3031, 0.7489, 0.8863], ["O", 0.3213, 0.4483, 0.8114], ["O", 0.9204, 0.5034, 0.8046], ["Al", 0.3026, 0.088, 0.5435], ["Al", 0.1148, 0.1436, 0.9213], ["Al", 0.1609, 0.9579, 0.6253], ["O", 0.1027, 0.144, 0.9758], ["Sc", 0.6678, 0.7237, 0.7861], ["O", 0.4623, 0.7735, 0.5487], ["O", 0.233, 0.7869, 0.5142], ["O", 0.972, 0.5641, 0.519], ["O", 0.1609, 0.6177, 0.813], ["O", 0.0329, 0.0189, 0.9039], ["O", 0.8132, 0.8834, 0.483], ["O", 0.3959, 0.004, 0.5135], ["Al", 0.8845, 0.9991, 0.8923], ["O", 0.6358, 0.1376, 0.9773], ["Al", 0.5383, 0.3589, 0.9109], ["Sc", 0.7967, 0.7693, 0.6332], ["Al", 0.4101, 0.3333, 0.8294], ["Al", 0.8443, 0.1437, 0.8143], ["O", 0.5907, 0.4642, 0.534], ["Al", 0.648, 0.6095, 0.926], ["O", 0.3587, 0.63, 0.7604], ["O", 0.5941, 0.9115, 0.4979], ["Al", 0.7998, 0.8844, 0.7403], ["O", 0.5164, 0.0351, 0.9134], ["Al", 0.1424, 0.2845, 0.5402], ["Al", 0.7007, 0.9737, 0.8287], ["O", 0.5632, 0.6523, 0.7303], ["O", 0.3601, 0.9664, 0.8276], ["O", 0.3698, 0.6298, 0.6858], ["O", 0.304, 0.2347, 0.8193], ["O", 0.9709, 0.7029, 0.8389], ["O", 0.235, 0.1915, 0.5126], ["O", 0.7242, 0.6766, 0.8379], ["Al", 0.6829, 0.2671, 0.8382], ["Al", 0.4548, 0.8453, 0.8353], ["Al", 0.8928, 0.2976, 0.6825], ["O", 0.2638, 0.1715, 0.9108], ["Sc", 0.3186, 0.9457, 0.6971], ["O", 0.9442, 0.9209, 0.7375], ["Al", 0.891, 0.2099, 0.5346], ["O", 0.408, 0.3573, 0.8831], ["Al", 0.771, 0.1166, 0.7178], ["Al", 0.2115, 0.3393, 0.8022], ["O", 0.2331, 0.9644, 0.9353], ["Al", 0.8404, 0.4305, 0.7705], ["Sc", 0.3246, 0.2967, 0.6209], ["O", 0.477, 0.8687, 0.7046], ["Sc", 0.0428, 0.4163, 0.9338], ["O", 0.6683, 0.8832, 0.9471], ["O", 0.2736, 0.6522, 0.5844], ["O", 0.38, 0.4002, 0.5705], ["O", 0.4888, 0.325, 0.6338], ["O", 0.7875, 0.6678, 0.9173], ["Al", 0.9943, 0.2728, 0.8478], ["O", 0.6136, 0.4794, 0.9082], ["O", 0.3063, 0.8462, 0.7528], ["Al", 0.1131, 0.6439, 0.9247], ["O", 0.6439, 0.1102, 0.4727], ["O", 0.7148, 0.1071, 0.6248], ["Al", 0.9387, 0.5766, 0.5701], ["O", 0.6273, 0.6482, 0.4895], ["O", 0.9138, 0.381, 0.9738], ["O", 0.6646, 0.3658, 0.5971], ["O", 0.9268, 0.3584, 0.7324], ["O", 0.1534, 0.9036, 0.6812], ["O", 0.2993, 0.0689, 0.7419], ["O", 0.7287, 0.499, 0.7425], ["O", 0.8084, 0.5043, 0.5777], ["Al", 0.1258, 0.5113, 0.651], ["O", 0.7796, 0.3664, 0.6613], ["O", 0.3131, 0.9683, 0.6356], ["O", 0.2543, 0.4469, 0.6401], ["O", 0.5961, 0.8936, 0.8571], ["O", 0.0235, 0.55, 0.6144], ["O", 0.5326, 0.9761, 0.5859], ["O", 0.738, 0.9806, 0.5523], ["Al", 0.3081, 0.5962, 0.8102], ["O", 0.8541, 0.1015, 0.7621], ["O", 0.1203, 0.9577, 0.7914], ["O", 0.7658, 0.7414, 0.7288], ["O", 0.259, 0.6515, 0.9218], ["O", 0.6262, 0.2474, 0.8926], ["O", 0.8518, 0.9342, 0.6127], ["O", 0.8687, 0.1514, 0.6775], ["O", 0.0125, 0.8974, 0.5217], ["Sc", 0.8597, 0.8582, 0.5515], ["O", 0.0435, 0.263, 0.9008], ["O", 0.8573, 0.0974, 0.5006], ["O", 0.9061, 0.188, 0.5867], ["O", 0.7355, 0.6011, 0.6564], ["Al", 0.8837, 0.0833, 0.6244], ["O", 0.9549, 0.7705, 0.6658], ["O", 0.8467, 0.0091, 0.8411], ["O", 0.9277, 0.7198, 0.5868], ["O", 0.3738, 0.1491, 0.5867], ["O", 0.8645, 0.8542, 0.9834], ["O", 0.3785, 0.5851, 0.5109], ["O", 0.0369, 0.3187, 0.6668], ["O", 0.2353, 0.2018, 0.6689], ["O", 0.159, 0.6615, 0.658], ["Sc", 0.6147, 0.3465, 0.7527], ["Al", 0.5874, 0.9474, 0.6824], ["O", 0.0833, 0.5708, 0.9718], ["O", 0.6585, 0.8715, 0.6437], ["O", 0.5122, 0.0684, 0.6634], ["O", 0.6655, 0.2212, 0.7131], ["O", 0.3949, 0.3789, 0.4806], ["Al", 0.0469, 0.7169, 0.6252], ["O", 0.4515, 0.3099, 0.9544], ["O", 0.5512, 0.3237, 0.8149], ["Al", 0.0098, 0.0556, 0.7663], ["O", 0.7529, 0.3228, 0.7908], ["Al", 0.1167, 0.893, 0.9113], ["O", 0.0893, 0.3822, 0.8296], ["Al", 0.4972, 0.9143, 0.5382], ["Al", 0.7461, 0.4738, 0.6274], ["Al", 0.7224, 0.407, 0.5478], ["O", 0.0513, 0.0668, 0.6319], ["Al", 0.7945, 0.8064, 0.9396], ["O", 0.4849, 0.4193, 0.7284], ["Al", 0.0726, 0.3679, 0.7202], ["O", 0.7835, 0.0654, 0.9235], ["O", 0.1781, 0.8234, 0.8686], ["Al", 0.3295, 0.4488, 0.523], ["O", 0.0888, 0.7448, 0.744], ["O", 0.0019, 0.1579, 0.8129], ["Al", 0.2693, 0.9715, 0.783], ["O", 0.7093, 0.9809, 0.7133], ["O", 0.7354, 0.8811, 0.7889], ["O", 0.1854, 0.4181, 0.5203], ["O", 0.1879, 0.3132, 0.7486], ["O", 0.1612, 0.2627, 0.5927], ["O", 0.2152, 0.3889, 0.9466]]}, "definitions": "The barrier for holes is the channel's valence edge less the insulator's, and that for electrons is the insulator's conduction edge less the channel's. By our own rule, the glass's valence edge passes over one filled level for every 20 anions, which in oxides usually puts it 0.2 to 0.7 eV under the highest, and with nitrogen can put it further. Its conduction edge passes over up to as many empty levels that are spread over fewer than ten atoms.", "run_times": ["r²SCAN and HSE06 on the channel's crystal in our DFT code (8 atoms): 28 s on 16 vCPUs (AMD EPYC).", "melt, quench and vibrations of the glass with PET-MAD, 6 runs (125 atoms): 2,991 to 3,122 s each on 4 vCPUs (AMD EPYC).", "r²SCAN relaxation of the glass in our DFT code, 6 runs (125 atoms): 108 to 453 s each on 16 vCPUs (AMD EPYC, Intel Xeon).", "levels of the glass in our DFT code, once with HSE06 and twice with dielectric-dependent PBE0, 6 runs (125 atoms): 178 to 411 s each on 16 vCPUs (AMD EPYC, Intel Xeon).", "melt and quench of the insulator on the channel with PET-MAD, 10 runs (265 atoms): 677 to 1,438 s each on 16 vCPUs (AMD EPYC, Intel Xeon).", "r²SCAN relaxation of the stack in our DFT code, 10 runs (265 atoms): 158 to 316 s each on 16 vCPUs (AMD EPYC)."]}